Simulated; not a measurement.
{"formula": "Na2LaPaSe4", "space_group": "P2/m", "property": "relaxed structure and formation energy", "method": {"name": "r²SCAN+rVV10", "program": "dft", "known_error": "On compounds of Pa to Cm in our tests, with or without rVV10, it missed over 50 measured formation enthalpies by 0.07 to 0.08 eV per atom and 147 volumes by 2.2% on average. Its competing phases and elements may have used any of our builds. Put on one zero, their energies agreed within 0.13 meV per atom in nine of ten, but about one magnetic run in fifty ended in another state."}, "notes": ["A learned potential took the relaxation's first steps, and DFT finished it. No distortion of lower symmetry was looked for, except any that an order of spins or orbitals brings, so the crystal may be unstable against one.", "The values with spin–orbit coupling rest on a further run, with no atom moved and the spins started along c. All the others leave it out. With Pa to Cm we haven't tested the coupling's effect on the formation energy against measurement, and it can differ much between functionals and between programs.", "The hull is built from a list of measured and predicted phases of these elements, in the same method. Most of those were relaxed by a learned potential and then loosely by DFT, which in a few left the potential's cell as it was.", "In our tests the cohesive energies of Th to Cm missed by up to 1 eV per atom.", "The states at the Fermi level are averaged over about 0.1 eV.", "A label such as Na1 counts that element's sites, in the structure's order.", "The formation energy is relative to bcc Na, double hcp La, tetragonal Pa and trigonal Se.", "Our list of phases has no other structure of this formula, so none was compared.", "Few compounds of Pa have been made, so a missing competing phase is likelier than usual.", "A partly filled 5f shell has several states in r²SCAN, and a calculation can end in one that is up to 0.1 eV per atom above the lowest, with another gap and another ranking of the magnetic orders.", "The moments on protactinium are the spins alone, without the orbital moment, which opposes the spin and is usually as large or larger. The real moments on protactinium, and their order, may be quite different, or they may vanish.", "Protactinium has no stable isotope, so this crystal is radioactive.", "r²SCAN puts the filled 5f levels of protactinium too high and the empty ones too low, which can close a gap.", "r²SCAN+rVV10 can give a metal moments that are too large, or that the real one lacks, and can choose the wrong order."], "caution": "Some of these results are doubtful; see the notes after them.", "structure": {"cell": {"a": 7.382, "b": 4.223, "c": 7.34, "beta": 109.49}, "sites": [["Na", "1a", 0, 0, 0], ["Na", "1e", 0.5, 0.5, 0], ["La", "1f", 0, 0.5, 0.5], ["Pa", "1g", 0.5, 0, 0.5], ["Se", "2m", 0.257, 0, 0.7447], ["Se", "2n", 0.2599, 0.5, 0.2584]], "relaxed_in": "r²SCAN+rVV10", "before_relaxation": {"source": "a calculated one from the Alexandria database", "space_group": "P2/m", "cell": {"a": 7.395, "b": 4.21, "c": 7.48, "beta": 108.93}, "sites": [["Na", "1a", 0, 0, 0], ["Na", "1e", 0.5, 0.5, 0], ["La", "1f", 0, 0.5, 0.5], ["Pa", "1g", 0.5, 0, 0.5], ["Se", "2m", 0.2592, 0, 0.7401], ["Se", "2n", 0.2637, 0.5, 0.2632]]}}, "values": {"formation_energy_eV_per_atom": -1.734, "energy_above_hull_meV_per_atom": 35, "cohesive_energy_eV_per_atom": 4.75, "band_gap_eV": 0.0, "states_at_fermi_level_per_eV_per_atom": 0.32, "unenhanced_sommerfeld_coefficient_mJ_per_K2_per_mol_of_atoms": 0.75, "density_g_per_cm3": 5.63, "volume_Å3_per_atom": 26.97, "magnetic_order": "antiferromagnetic", "kind_of_order_is_decided_in_this_method": false, "net_moment_μB_per_formula_unit": 0.0, "formation_energy_with_spin_orbit_eV_per_atom": -1.729, "band_gap_with_spin_orbit_eV": 0.0, "states_at_fermi_level_with_spin_orbit_per_eV_per_atom": 0.44, "dimensions_of_bonding": 3, "is_polar": false, "nearest_neighbours_Å": {"Pa–Se": 2.93, "Na–Se": 2.99, "La–Se": 3.0}, "neighbours": {"Na1": "6 Se (4 at 3.05 and 2 at 3.08 Å) [NaSe₆ octahedron]", "Na2": "6 Se (4 at 2.99 and 2 at 3.00 Å) [NaSe₆ octahedron]", "La": "6 Se (4 at 3.00 and 2 at 3.02 Å) [LaSe₆ octahedron]", "Pa": "6 Se (2 at 2.93 and 4 at 2.94 Å) [PaSe₆ octahedron]", "Se1": "1 Pa at 2.93 Å, 3 Na (2 at 2.99 and 1 at 3.08 Å) and 2 La at 3.00 Å", "Se2": "2 Pa at 2.94 Å, 3 Na (1 at 3.00 and 2 at 3.05 Å) and 1 La at 3.02 Å"}, "lowest_mixture_of_other_formulas": [{"formula": "NaLaSe2", "space_group": "R-3m", "share_of_atoms": 0.5, "formation_energy_eV_per_atom": -2.013, "structure_is_from": "the Materials Project"}, {"formula": "Na2PaSe3", "space_group": "C2/m", "share_of_atoms": 0.375, "formation_energy_eV_per_atom": -1.581, "structure_is_from": "OQMD"}, {"formula": "PaSe", "space_group": "C2/m", "share_of_atoms": 0.125, "formation_energy_eV_per_atom": -1.358, "structure_is_by_analogy": true}], "energy_above_that_mixture_meV_per_atom": 35}, "notes_on_the_results": {"notes": ["Through its 6 Se, Na1 shares edges with 6 Na, 4 La and 2 Pa, and corners with 6 Pa. Through its 6 Se, Na2 shares edges with 6 Na, 2 La and 4 Pa, and corners with 6 La. Through its 6 Se, La shares edges with 6 Na, 2 La and 4 Pa, and corners with 6 Na. Through its 6 Se, Pa shares edges with 6 Na, 4 La and 2 Pa, and corners with 6 Na.", "The magnetic order is undecided, since the lowest states are too close to rank with confidence."]}, "run_times": {"relaxation_and_ground_state": ["The learned potential PET-MAD, first guess at the structure, which DFT may not use (8 atoms): 14 s on 4 vCPUs (AMD EPYC).", "r²SCAN+rVV10 single point, 2 runs (8 atoms): 15 s (48 k-points, spin-polarised) and 19 s (224 k-points, light settings) on 4 vCPUs (Intel Xeon).", "r²SCAN+rVV10 single point, 17 runs (spin-polarised): from 8 s (8 atoms, 240 k-points, light settings) to 48 s (16 atoms, 216 k-points) on 16 vCPUs, summing to 5.3 min.", "r²SCAN+rVV10 relaxation (8 atoms, 200 k-points, spin-polarised, 5 steps): 41 s on 16 vCPUs (Intel Xeon).", "r²SCAN+rVV10 single point with band energies (16 atoms, 216 k-points, bands at 178 k-points, spin-polarised): 70 s on 16 vCPUs (Intel Xeon).", "r²SCAN+rVV10 single point with density of states (16 atoms, 40 k-points, 320-point k-mesh for the density of states, spin-polarised): 41 s on 16 vCPUs (Intel Xeon).", "r²SCAN+rVV10+SOC single point with density of states (16 atoms, 40 k-points, 320-point k-mesh for the density of states): 2.0 min on 16 vCPUs (Intel Xeon).", "Together these used 2.7 vCPU-hours."]}}